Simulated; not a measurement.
{"formula": "CuAl2AsSe2", "space_group": "I-4m2", "property": "thermal expansion", "method": {"name": "the quasi-harmonic approximation to first order (Grüneisen's relation), by finite displacements in r²SCAN", "program": "The DFT code for the forces and stresses, with our own scripts for the phonons and their sums", "known_error": "In our test of r²SCAN on 31 insulators without moments, mostly simple and all bonded in three dimensions, the mean coefficient near 300 K was typically 9% from the measured one, and nine in ten were within 20%, while the seven whose axes were compared, all uniaxial, were typically 1 × 10⁻⁶/K off along an axis and 4 at worst, which a crystal that expands more may exceed."}, "notes": ["The phonons are frozen waves at 9 special wavevectors, in supercells of up to 24 atoms, with the crystal pulled and pushed by up to 0.8%.", "The modes and the stiffness are kept as at 0 K, so above 300 K a real crystal's coefficient usually rises further than these do.", "The full quasi-harmonic approximation, which lets the crystal soften as it swells and here, as a simplification, takes each frequency as a straight line in the strain, tends to overshoot in insulators.", "The listed modes are at the volume of 0 K, and their Grüneisen parameters are for pressure from all sides. A single mode's is less sure than a group's, above all at a low frequency.", "Left out are defects, melting and other changes of phase, and any anharmonicity beyond the modes' shift with strain.", "A mean coefficient is over the directions, and at one temperature unless a range is named. The bulk moduli are Reuss's bound. Those at 0 and 300 K are the static lattice's at those temperatures' volumes, so they have only the softening that comes from swelling. The modes are grouped by frequency, and their Grüneisen parameters are weighted by heat capacity. Those, the thermal pressures and any compliances are at the volume of 0 K with zero-point motion, and the mean coefficient is the thermal pressure over three times the modulus there.", "Wavevectors q are in the reciprocal axes of the conventional cell.", "The remaining notes are on the crystal's structure and ground state.", "r²SCAN puts Cu's and Ag's filled d levels too high, so such a compound's gap is typically 0.6 to 1.1 eV too narrow, and can close."], "structure": {"cell": {"a": 3.954, "c": 16.907}, "sites": [["Cu", "2a", 0, 0, 0], ["Al", "4e", 0, 0, 0.3344], ["As", "2c", 0, 0.5, 0.25], ["Se", "4f", 0, 0.5, 0.5819]], "relaxed_in": "r²SCAN", "starting_structure": "a calculated one, made by putting other elements into a structure from the Materials Project or the Crystallography Open Database and relaxing it with the learned potential PET-OMat"}, "values": {"mean_linear_expansion_at_300_K_1e-6_per_K": 7.2, "expansion_by_axis_at_300_K_1e-6_per_K": {"a": 5.6, "b": 5.6, "c": 10.5}, "thermal_pressure_by_axis_at_300_K_MPa_per_K": {"a": 1.5, "b": 1.5, "c": 1.7}, "compliances_at_0_K_per_TPa": {"S11 + S12": 10.0, "S13": -5.59, "S33": 16.3}, "mean_linear_expansion_by_temperature_1e-6_per_K": {"100 K": 3.1, "200 K": 6.2, "300 K": 7.2, "400 K": 7.7, "500 K": 7.9, "700 K": 8.1, "1000 K": 8.2, "1300 K": 8.2}, "mean_linear_expansion_from_300_to_1000_K_1e-6_per_K": 8.0, "fully_quasi_harmonic_expansion_at_300_K_1e-6_per_K": 7.5, "mean_gruneisen_parameter_at_300_K": 0.92, "mean_frequency_by_third_of_the_modes_cm-1": {"lowest": 84, "middle": 177, "highest": 347}, "gruneisen_parameter_by_third_of_the_modes": {"lowest": -0.2, "middle": 1.7, "highest": 1.3}, "part_of_mean_expansion_by_third_of_the_modes_1e-6_per_K": {"lowest": -0.6, "middle": 4.7, "highest": 3.1}, "thermal_pressure_at_300_K_MPa_per_K": 1.6, "zero_point_swelling_percent_of_volume": 0.47, "volume_at_300_K_Å3_per_atom": 22.22, "density_at_300_K_g_per_cm3": 4.36, "static_bulk_modulus_GPa": 73, "bulk_modulus_at_0_K_GPa": 72, "bulk_modulus_at_300_K_GPa": 71, "heat_capacity_at_constant_pressure_at_300_K_J_per_K_mol_atoms": 22.8, "specific_heat_at_300_K_J_per_g_K": 0.39, "calculated_wavevectors": [{"at": "q = (0, 0, 1/2)", "percent_of_zone": 6.2, "modes_as_cm-1_and_gruneisen_parameter": [[30, -0.1], [30, -0.1], [46, 1.5], [64, -0.6], [64, -0.6], [96, -0.9], [96, -0.9], [122, 1.8], [166, 2.0], [182, 2.8], [182, 2.8], [205, 1.28], [311, 1.71], [311, 1.71], [347, 1.22], [347, 1.22], [404, 0.9], [406, 0.96]]}, {"at": "q = (1/4, 0, 1/4)", "percent_of_zone": 12.5, "modes_as_cm-1_and_gruneisen_parameter": [[43, -0.6], [59, 0.1], [66, -0.9], [74, 0.4], [93, -0.8], [109, 0.9], [118, 0.8], [154, 1.6], [170, 1.41], [182, 2.82], [189, 2.06], [201, 1.63], [312, 1.69], [329, 1.55], [347, 1.22], [361, 1.13], [376, 1.05], [379, 1.04]]}, {"at": "q = (1/4, 0, 3/4)", "percent_of_zone": 12.5, "modes_as_cm-1_and_gruneisen_parameter": [[47, -0.8], [51, -0.5], [62, -0.8], [66, 0.0], [93, -0.9], [106, 0.8], [132, 1.2], [151, 1.1], [171, 1.87], [182, 2.82], [189, 2.06], [200, 1.53], [312, 1.69], [328, 1.54], [348, 1.22], [362, 1.15], [376, 1.04], [381, 1.03]]}, {"at": "q = (1/2, 0, 0)", "percent_of_zone": 12.5, "modes_as_cm-1_and_gruneisen_parameter": [[51, -1.2], [68, -0.2], [77, -1.0], [79, 0.1], [82, -0.9], [109, 0.0], [142, 2.0], [166, 1.8], [182, 2.85], [187, 1.59], [199, 1.5], [209, 1.22], [314, 1.66], [344, 1.4], [349, 1.23], [349, 1.25], [362, 1.21], [372, 1.04]]}, {"at": "q = (1/4, 1/4, 1/2)", "percent_of_zone": 12.5, "modes_as_cm-1_and_gruneisen_parameter": [[61, -0.2], [70, -0.1], [77, 0.0], [94, -0.1], [117, 0.2], [128, 0.4], [140, 0.9], [154, 1.6], [176, 1.49], [186, 2.31], [191, 2.12], [195, 1.87], [320, 1.59], [330, 1.59], [343, 1.35], [347, 1.24], [355, 1.15], [376, 1.0]]}, {"at": "q = (1/4, 1/4, 0)", "percent_of_zone": 6.2, "modes_as_cm-1_and_gruneisen_parameter": [[59, -0.4], [73, -0.2], [75, 0.1], [92, -0.3], [117, 0.2], [126, 0.6], [140, 0.8], [158, 1.9], [175, 1.18], [186, 2.5], [191, 2.02], [197, 1.86], [318, 1.59], [332, 1.6], [342, 1.35], [348, 1.27], [355, 1.11], [379, 1.01]]}, {"at": "q = (1/4, 1/4, 1)", "percent_of_zone": 6.2, "modes_as_cm-1_and_gruneisen_parameter": [[63, 0.1], [67, -0.2], [78, 0.0], [97, 0.1], [117, 0.2], [130, 0.1], [143, 1.4], [147, 1.2], [178, 1.78], [186, 2.04], [193, 2.59], [193, 1.53], [325, 1.6], [326, 1.57], [345, 1.37], [346, 1.21], [356, 1.19], [372, 0.99]]}, {"at": "q = (1/2, 1/4, 1/4)", "percent_of_zone": 25.0, "modes_as_cm-1_and_gruneisen_parameter": [[62, -0.4], [78, -0.2], [85, 0.1], [108, -0.5], [116, 0.1], [123, -0.3], [159, 2.0], [163, 1.6], [184, 2.25], [192, 1.25], [197, 2.06], [202, 1.51], [325, 1.58], [330, 1.55], [338, 1.41], [344, 1.4], [353, 1.22], [373, 0.95]]}, {"at": "q = (1/2, 1/2, 1/2)", "percent_of_zone": 6.2, "modes_as_cm-1_and_gruneisen_parameter": [[61, -0.7], [85, -0.2], [95, 0.5], [113, -0.9], [121, -0.5], [126, -0.6], [168, 2.3], [178, 2.13], [180, 1.66], [198, 2.07], [201, 1.23], [209, 1.51], [327, 1.64], [327, 1.43], [327, 1.64], [341, 1.48], [358, 1.22], [378, 0.89]]}]}, "ground_state": {"method": "r²SCAN", "program": "dft", "energy_above_hull_meV_per_atom": 13, "magnetic_order": "none"}, "notes_on_the_results": {"notes": ["As a check, a set that samples the zone more coarsely (2 special wavevectors, in supercells of up to 24 atoms) gives a mean coefficient of 7.1 × 10⁻⁶/K and a mean Grüneisen parameter of 0.90, both at 300 K. Along an axis the two sets' coefficients differ by up to 0.6 × 10⁻⁶/K. Both sets were chosen by the learned potentials PET-OMAD and PET-MAD, which give 6.9 and 6.8 × 10⁻⁶/K for the mean coefficient at 300 K, on structures that the potentials relaxed and DFT didn't.", "In the coarser set of wavevectors, the Grüneisen parameters of the groups of modes differ by up to 0.09, and their mean frequencies by up to 1%.", "Modes with a negative Grüneisen parameter cancel 11% of what the rest adds to the mean coefficient. In the coarser set that share is 13%.", "In DFT the crystal has no imaginary mode at the wavevectors that were calculated for these numbers, near the volume that zero-point motion gives it. It is stable throughout the zone in the learned potentials PET-OMAD, PET-MAD and PET-OMat, on structures that the potentials relaxed and DFT didn't.", "A separate calculation of its harmonic spectrum, by frozen waves, found no imaginary mode at its own wavevectors."]}, "run_times": {"this_property": ["The learned potential PET-OMAD, relaxation, and quasi-harmonic phonons in supercells (6-atom unit cell): 54 s on 4 vCPUs (Intel Xeon).", "The learned potential PET-MAD, relaxation, and quasi-harmonic phonons in supercells (6-atom unit cell): 2.2 min on 4 vCPUs (AMD EPYC).", "The learned potential PET-OMat, relaxation, and quasi-harmonic phonons in supercells (6-atom unit cell): 88 s on 4 vCPUs (AMD EPYC).", "r²SCAN single point, 14 runs (6 atoms, 243 k-points): 11 to 16 s each on 4 vCPUs (AMD EPYC), summing to 3.0 min.", "r²SCAN single point, 292 runs (24 atoms): from 19 s (48 k-points) to 46 s (56 k-points) on 16 vCPUs (AMD EPYC), summing to 2.2 h.", "Together these used 36 vCPU-hours."]}}